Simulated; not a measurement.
{"formula": "BaFe2O(BO3)2", "space_group": "R32", "property": "band gap and magnetic moments under pressure", "method": {"name": "r²SCAN+U (U = 2.5 eV on Fe), from cells of slightly less and more volume with the shape and atoms relaxed, at 0 K", "program": "dft", "known_error": "In our tests of r²SCAN on nine mostly stiff crystals without moments, the gap's dE/d ln V was on average 1.0 eV from the measured one and its dE/dP 7 meV per GPa, though a soft crystal's error per GPa can be many times that, and those tests say nothing of a magnet's slopes."}, "notes": ["The remaining notes are on the crystal's structure and ground state.", "In our tests on oxides, the gap in r²SCAN with a U missed measured ones by 0.5 eV on average, and was about as often too wide as too narrow.", "r²SCAN+U can choose the wrong magnetic order, or give one to a crystal that really has none."], "caution": "Some of these results are doubtful; see the notes after them.", "values": {"gap_slope_with_pressure_meV_per_GPa": null, "gap_slope_with_log_volume_eV": null, "least_direct_gap_slope_with_log_volume_eV": null, "log_moment_slope_with_log_volume": null, "hydrostatic_bulk_modulus_GPa": null}, "structure": {"cell": {"a": 5.148, "c": 25.485}, "sites": [["Ba", "3a", 0, 0, 0], ["Fe", "6c", 0, 0, 0.4303], ["B", "6c", 0, 0, 0.2658], ["O", "3b", 0, 0, 0.5], ["O", "18f", 0.0405, 0.4388, 0.9348]], "relaxed_in": "r²SCAN+U (U = 2.5 eV on Fe)", "starting_structure": "a calculated one from the Alexandria database"}, "ground_state": {"method": "r²SCAN+U", "program": "dft", "energy_above_hull_meV_per_atom": 61, "band_gap_eV": 3.42, "magnetic_order": "antiferromagnetic"}, "notes_on_the_results": {"notes": ["Under pressure the structure rearranges, with atoms moving by up to 0.22 Å, so the numbers that follow may be far off, and don't count as results. With 2% less and more volume (steps of 0.02 in ln V), and the shape and atoms relaxed, in the same magnetic order, the pressure changes by +1.06 and −1.66 GPa, which is a bulk modulus of 68.0 GPa. Each 1% of volume changes a by 0.26% and c by 0.49%. The r²SCAN+U gap changes by +6 meV when squeezed and by −46 meV when stretched. Those make no single slope. The squeezed side alone gives a dE/d ln V of −0.29 eV and the stretched side −2.28, and neither counts as a result. The least direct gap changes by +19 meV when squeezed and by −47 meV when stretched. Those make no single slope. The squeezed side alone gives a dE/d ln V of −0.93 eV and the stretched side −2.33, and neither counts as a result. The integral of the spin density's size, which is 0.78 μB per atom, changes by −0.08% when squeezed and by +0.11% when stretched, so d ln m/d ln V is 0.05.", "Its elastic constants didn't settle whether the structure is mechanically stable, and these results are for it with its symmetry kept.", "The remaining notes are on the crystal's structure and ground state.", "In its magnetic order, a distortion shifts atoms by up to 0.01 Å, which is averaged out in the structure that is given."]}, "run_times": {"this_property": ["r²SCAN+U relaxation in a fixed cell, 9 runs (24 atoms, 120 k-points, spin-polarised): from 36 s (2 steps) to 94 s (8 steps) on 16 vCPUs (AMD EPYC), summing to 11 min.", "r²SCAN+U single point with band energies, 3 runs (24 atoms, 120 k-points, bands at 39 k-points, spin-polarised): 40 to 46 s each on 16 vCPUs (AMD EPYC), summing to 2.1 min.", "Together these used 3.5 vCPU-hours."]}}